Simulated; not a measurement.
{"formula": "Sr2CoMoO6", "space_group": "C2/m", "property": "infrared spectrum", "method": {"name": "r²SCAN+U (U = 2.3 eV on Co and 2.7 eV on Mo), from the harmonic vibrations at Γ and the Born charges, with those charges from Berry phases, and with the electronic permittivity in HSE06", "program": "dft", "known_error": "In our tests of r²SCAN on 200 measured infrared and Raman lines of 41 crystals, half of the frequencies were within 1.6% and nine in ten within 7%, soft ones worst, but no intensity was compared with a measurement; none of those tests was on a magnet."}, "notes": ["In our tests HSE06's electronic permittivity was 5% below the measured one in MnO, and 7 to 25% below PBEsol+U's in four oxides.", "By symmetry, the optical modes are 7Ag + 5Bg, seen in Raman spectra alone; and 6Au + 9Bu, seen in infrared spectra alone.", "The lines are at their harmonic, transverse frequencies. Stability away from Γ wasn't calculated. Intensities are areas, averaged over directions and for a mole of the formula as it's written. A relative one has the largest as 100, and is null where symmetry forbids the line. Brackets give the direction of the field that is absorbed. Only the main shares of the kinetic energy are given. A line with no motion named may still stretch bonds.", "The remaining notes are on the crystal's structure and ground state.", "In our tests on oxides, the gap in r²SCAN with a U missed measured ones by 0.5 eV on average, and was about as often too wide as too narrow.", "r²SCAN+U can choose the wrong magnetic order, or give one to a crystal that really has none.", "With a U, an order of the d orbitals can distort a crystal far more than it really does."], "caution": "Some of these results are doubtful; see the notes after them.", "values": {"infrared_active_lines": 15, "strongest_line_cm-1": 592, "its_intensity_km_per_mol": 1685, "total_intensity_km_per_mol": 11691, "highest_polar_longitudinal_frequency_cm-1": 764, "lines": [{"frequency_cm-1": 43, "symmetry": "Bg", "relative_intensity": null, "raman_active": true, "kinetic_energy": "O 95%"}, {"frequency_cm-1": 62, "symmetry": "Bg", "relative_intensity": null, "raman_active": true, "kinetic_energy": "O 99%"}, {"frequency_cm-1": 129, "symmetry": "Au (∥ b)", "relative_intensity": 23, "raman_active": false, "kinetic_energy": "Sr 57%, O 24%"}, {"frequency_cm-1": 131, "symmetry": "Bg", "relative_intensity": null, "raman_active": true, "kinetic_energy": "Sr 94%"}, {"frequency_cm-1": 135, "symmetry": "Ag", "relative_intensity": null, "raman_active": true, "kinetic_energy": "Sr 100%"}, {"frequency_cm-1": 139, "symmetry": "Bu (⊥ b)", "relative_intensity": 22, "raman_active": false, "kinetic_energy": "Sr 58%, O 21%"}, {"frequency_cm-1": 140, "symmetry": "Ag", "relative_intensity": null, "raman_active": true, "kinetic_energy": "Sr 83%, O 17%"}, {"frequency_cm-1": 161, "symmetry": "Bu (⊥ b)", "relative_intensity": 13, "raman_active": false, "kinetic_energy": "Sr 58%, O 15%"}, {"frequency_cm-1": 184, "symmetry": "Ag", "relative_intensity": null, "raman_active": true, "kinetic_energy": "O 83%, Sr 17%"}, {"frequency_cm-1": 221, "symmetry": "Bu (⊥ b)", "relative_intensity": 52, "raman_active": false, "kinetic_energy": "Co 66%, O 30%"}, {"frequency_cm-1": 229, "symmetry": "Au (∥ b)", "relative_intensity": 0, "raman_active": false, "kinetic_energy": "O 95%"}, {"frequency_cm-1": 245, "symmetry": "Bu (⊥ b)", "relative_intensity": 45, "raman_active": false, "kinetic_energy": "Co 67%, O 29%"}, {"frequency_cm-1": 245, "symmetry": "Au (∥ b)", "relative_intensity": 41, "raman_active": false, "kinetic_energy": "Co 64%, O 35%"}, {"frequency_cm-1": 254, "symmetry": "Au (∥ b)", "relative_intensity": 1, "raman_active": false, "kinetic_energy": "O 93%"}, {"frequency_cm-1": 287, "symmetry": "Bu (⊥ b)", "relative_intensity": 2, "raman_active": false, "kinetic_energy": "O 91%"}, {"frequency_cm-1": 327, "symmetry": "Au (∥ b)", "relative_intensity": 64, "raman_active": false, "kinetic_energy": "Mo 59%, O 36%"}, {"frequency_cm-1": 339, "symmetry": "Bu (⊥ b)", "relative_intensity": 67, "raman_active": false, "kinetic_energy": "Mo 54%, O 40%"}, {"frequency_cm-1": 344, "symmetry": "Bu (⊥ b)", "relative_intensity": 76, "raman_active": false, "kinetic_energy": "Mo 54%, O 40%"}, {"frequency_cm-1": 425, "symmetry": "Bg", "relative_intensity": null, "raman_active": true, "kinetic_energy": "O 100%"}, {"frequency_cm-1": 440, "symmetry": "Ag", "relative_intensity": null, "raman_active": true, "kinetic_energy": "O 100%"}, {"frequency_cm-1": 449, "symmetry": "Ag", "relative_intensity": null, "raman_active": true, "kinetic_energy": "O 100%"}, {"frequency_cm-1": 543, "symmetry": "Bg", "relative_intensity": null, "raman_active": true, "kinetic_energy": "O 100%", "motion": "stretches Mo–O"}, {"frequency_cm-1": 549, "symmetry": "Ag", "relative_intensity": null, "raman_active": true, "kinetic_energy": "O 100%", "motion": "stretches Mo–O"}, {"frequency_cm-1": 592, "symmetry": "Au (∥ b)", "relative_intensity": 100, "raman_active": false, "kinetic_energy": "O 94%", "motion": "stretches Mo–O"}, {"frequency_cm-1": 594, "symmetry": "Bu (⊥ b)", "relative_intensity": 97, "raman_active": false, "kinetic_energy": "O 95%", "motion": "stretches Mo–O"}, {"frequency_cm-1": 610, "symmetry": "Bu (⊥ b)", "relative_intensity": 90, "raman_active": false, "kinetic_energy": "O 95%", "motion": "stretches Mo–O"}, {"frequency_cm-1": 804, "symmetry": "Ag", "relative_intensity": null, "raman_active": true, "kinetic_energy": "O 100%", "motion": "stretches Mo–O"}]}, "structure": {"cell": {"a": 9.689, "b": 5.58, "c": 5.632, "beta": 125.52}, "sites": [["Sr", "4i", 0.2512, 0, 0.7553], ["Co", "2a", 0, 0, 0], ["Mo", "2d", 0, 0.5, 0.5], ["O", "4i", 0.2602, 0, 0.3149], ["O", "8j", 0.0289, 0.2593, 0.7677]], "relaxed_in": "r²SCAN+U (U = 2.3 eV on Co and 2.7 eV on Mo)", "starting_structure": "a calculated one from the Materials Project"}, "ground_state": {"method": "r²SCAN+U", "program": "dft", "energy_above_hull_meV_per_atom": 0, "magnetic_order": "antiferromagnetic"}, "notes_on_the_results": {"notes": ["The second strongest line, at 594 cm⁻¹, is 97% as strong as the strongest, so a small error could make them change places.", "The Born charges, as means over directions and each element's atoms, are 2.57 for Sr, 2.66 for Co, 7.80 for Mo and −2.60 for O.", "The remaining notes are on the crystal's structure and ground state.", "The crystal's relaxation began in space group Fm-3m with 10 atoms in the primitive cell, and didn't keep that symmetry."]}, "run_times": {"this_property": ["r²SCAN+U finite-difference Γ-point phonons with their ground state (20 atoms, 64 k-points, spin-polarised): 22 min on 16 vCPUs (AMD EPYC).", "r²SCAN+U single point with Berry-phase polarisation, 19 runs (20 atoms, 108 k-points, spin-polarised): 54 s to 2.4 min each on 16 vCPUs (AMD EPYC), summing to 35 min.", "HSE06 single point (20 atoms, 24 k-points, spin-polarised): 5.3 min on 16 vCPUs (AMD EPYC).", "HSE06 DFPT permittivity and Born charges with their ground state (20 atoms, 24 k-points, spin-polarised): 16 min on 32 vCPUs (AMD EPYC).", "Together these used 25 vCPU-hours."]}}